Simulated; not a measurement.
{"title": "GaCl(g) → GaCl*, on H-covered AlN(0001)", "sort": "adsorption of a growth species", "process": "epitaxy on AlN from the vapour, or its doping, pretreatment or contamination", "equation": "GaCl(g) → GaCl*", "surface": "H-covered AlN(0001): the face that ends in Al. Three top atoms in four bear H. In the equation, * marks a group on the surface.", "molecules": ["gallium monochloride"], "series": [{"series": "adsorption of a growth species, as the crystal changes (reaction: GaCl(g) → GaCl*; face: (0001); cover: H; with one top atom in four uncovered)", "what_changes": "the crystal", "here": "AlN"}, {"series": "adsorption of a growth species, as the reaction changes (crystal: AlN; face: (0001); cover: H; with one top atom in four uncovered)", "what_changes": "the reaction", "here": "GaCl(g) → GaCl*"}, {"series": "adsorption of a growth species, as the face changes (reaction: GaCl(g) → GaCl*; crystal: AlN; cover: H)", "what_changes": "the face", "here": "(0001), with one top atom in four uncovered"}], "method": {"slab": "The slab has 8 atomic layers, and was built at the bulk's r²SCAN+rVV10 lattice constants. Its lowest two layers are held, as is the underside's ending of H on three dangling bonds in four and BF₃ on the fourth. The top's reconstruction and cover were chosen, and weren't tested against others. For this record DFT relaxed all but the 45 held atoms of the slab's 126 (Al₄₈B₃N₄₈H₁₈F₉), in a periodic cell of 10.75 by 10.75 Å at 120° (1.00 nm²) that is 27.5 Å high.", "dft": "Plane-wave PAW DFT in our DFT code, with a cutoff of 570 eV (around which the plane waves fade out), a 2×2 mesh of k-points shifted from Γ by 0.5 and 0.5 of a step, Gaussian smearing of 0.02 eV and a dipole correction. Each gas is one molecule in a box, at the same cutoff. Structures were converged on r²SCAN+rVV10's own forces, to 0.03 eV/Å unless a doubt says otherwise, by our optimiser, in which a learned potential only chooses the next point. Each energy is then a single point with a search for lower electronic states, magnetic ones included. The values in HSE06-D3(BJ), rev-vdW-DF2, RPBE and ωB97M-V are such single points on r²SCAN+rVV10's structures, and not those methods' own minima or saddles. RPBE has no dispersion term, so can put a state that dispersion binds, as it does a large adsorbed molecule, far too high.", "search": "Where a state's sites or forms were searched, that was done with the potential PET-MAD (PET-MAD-S 1.6, learned from r²SCAN without spin), with D3(BJ) added. DFT relaxed the lowest few, and its lowest is given, passing over any that were seen to have split or swapped atoms. A lower form may exist. The potential also began with the molecule inside the surface's bonds, and from the forms that like molecules took on like faces."}, "known_errors": ["This sort of step hasn't been checked against measurements. Where 17 of our saddles' energies from the gas were set against experiments, mostly for small molecules on silicon and metals, r²SCAN+rVV10 was off by 0.38 eV on average (70% of their mean size), and too low in 16. On the same structures the error was 0.30 eV (55%) in rev-vdW-DF2, 0.28 eV (51%) in RPBE.", "On our structures, mostly of non-metals, VASP's single points repeated 133 of r²SCAN+rVV10's barriers to 0.008 eV on average (1% of their mean size), and 159 reaction energies to 0.012 eV (1%). A finer k-mesh moved such values by under 0.01 eV on average (under 1%), and by 0.17 eV at most.", "Energies are electronic ones, extrapolated to no smearing, with no zero-point, thermal or entropy terms and no spin–orbit coupling. They hold for this slab and coverage, and the slab's size wasn't varied for this case."], "values": [{"quantity": "adsorption energy", "definition": "The energy with the molecule in the lowest place that was found, less that of the surface and the molecule apart, so it's negative where it binds. No path from the gas was calculated. Forms in which its metal takes a lattice atom's site, or its ligand passes to the surface, can lie lower, and were passed over. Forms in which it takes a covering atom from the surface, which can lie lower, were passed over.", "eV": {"r²SCAN+rVV10": -1.89, "HSE06-D3(BJ)": -1.97, "rev-vdW-DF2": -1.47, "RPBE": -1.02, "ωB97M-V": -1.59}, "agreement": "The slab's 4 methods with dispersion agree on the sign, and span 0.50 eV, or 26% of r²SCAN+rVV10's value. RPBE, without dispersion, has the same sign as r²SCAN+rVV10."}], "states": {"about": "All of these are r²SCAN+rVV10's, unless a key names another method. An atom's number is its place in the cell, and a bonded neighbour is any atom within about 1.3 times the sum of the covalent radii, which at a saddle can be a mere contact. A slab's gap and edges are those of the whole thin slab at its k-points, surface states and underside included, so they aren't the material's own. Those points omit Γ, so they can overstate even the slab's gap, and serve only to compare states. Where a molecule has no bound empty level, its LUMO is a state of its box. The dipole is the whole cell's, and is positive where its positive end is on top.", "each": [{"state": "the surface", "formula": "Al₄₈B₃N₄₈H₁₈F₉", "forms_relaxed_by_dft": 1, "gap_eV": {"r²SCAN+rVV10": 4.08, "HSE06-D3(BJ)": 4.86}, "band_edges_from_the_vacuum_eV": {"r²SCAN+rVV10": {"highest_filled": -8.15, "lowest_empty": -4.07}, "HSE06-D3(BJ)": {"highest_filled": -8.65, "lowest_empty": -3.79}}, "dipole_e_Å": -0.33}, {"state": "GaCl in the gas", "formula": "GaCl", "bonded_neighbours_Å": {"Ga1": "Cl2 2.20", "Cl2": "Ga1 2.20"}, "bader_charges_e": {"Ga1": 0.65, "Cl2": -0.65}, "homo_lumo_gap_eV": {"r²SCAN+rVV10": 4.64, "HSE06-D3(BJ)": 5.15}}, {"state": "GaCl on the surface", "formula": "Al₄₈GaB₃N₄₈H₁₈ClF₉", "forms_relaxed_by_dft": 4, "bonded_neighbours_Å": {"Ga127": "H125 1.97, H120 1.97, Cl128 2.12, Al10 2.51", "Cl128": "Ga127 2.12"}, "bader_charges_e": {"Ga127": 0.49, "Cl128": -0.56}, "gap_eV": {"r²SCAN+rVV10": 3.56, "HSE06-D3(BJ)": 4.18}, "band_edges_from_the_vacuum_eV": {"r²SCAN+rVV10": {"highest_filled": -7.63, "lowest_empty": -4.06}, "HSE06-D3(BJ)": {"highest_filled": -7.97, "lowest_empty": -3.79}}, "dipole_e_Å": -0.33, "positions_Å": "Al10 3.57 6.18 16.07; H120 1.18 4.69 17.71; H125 3.48 3.36 17.71; Ga127 2.99 5.18 18.30; Cl128 2.79 4.83 20.38"}]}, "run_times": ["relaxations with the learned potential PET-MAD and D3(BJ), 2 runs (128 atoms): 74 to 165 s each on 8 vCPUs (AMD EPYC, Intel Xeon).", "r²SCAN+rVV10 relaxation in our DFT code, with the learned potential PET-MAD choosing the steps, 5 runs (126 to 128 atoms): 98 to 565 s each on 16 vCPUs (Intel Xeon).", "r²SCAN+rVV10 single point in our DFT code, with a search for lower electronic states, 5 runs (126 to 128 atoms): 79 to 418 s each on 16 vCPUs (AMD EPYC, Intel Xeon).", "rev-vdW-DF2 single point in our DFT code, with a search for lower electronic states, 2 runs (126 to 128 atoms): 65 to 69 s each on 16 vCPUs (AMD EPYC).", "RPBE single point in our DFT code, with a search for lower electronic states, 2 runs (126 to 128 atoms): 83 to 130 s each on 16 vCPUs (Intel Xeon).", "HSE06-D3(BJ) single point in our DFT code, with a search for lower electronic states (126 atoms): 1,010 s on 16 vCPUs (AMD EPYC 9755).", "ωB97M-V single point in our DFT code, with a search for lower electronic states (126 atoms): 1,345 s on 16 vCPUs (AMD EPYC).", "r²SCAN+rVV10 relaxation of a molecule in our DFT code, with the learned potential PET-MAD choosing the steps (2 atoms): 22 s on 8 vCPUs (AMD EPYC).", "r²SCAN+rVV10 single point of a molecule in our DFT code, with a search for lower electronic states (2 atoms): 35 s on 8 vCPUs (AMD EPYC).", "rev-vdW-DF2 single point of a molecule in our DFT code, with a search for lower electronic states (2 atoms): 21 s on 8 vCPUs (AMD EPYC).", "RPBE single point of a molecule in our DFT code, with a search for lower electronic states (2 atoms): 11 s on 8 vCPUs (AMD EPYC).", "HSE06-D3(BJ) single point of a molecule in our DFT code, with a search for lower electronic states (2 atoms): 19 s on 8 vCPUs (AMD EPYC).", "ωB97M-V single point of a molecule in our DFT code, with a search for lower electronic states (2 atoms): 43 s on 8 vCPUs (AMD EPYC).", "HSE06-D3(BJ) single point in our DFT code, with a search for lower electronic states (128 atoms): 29 s on one H100.", "ωB97M-V single point in our DFT code, with a search for lower electronic states (128 atoms): 54 s on one H100."]}